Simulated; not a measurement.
{"formula": "TiIn", "space_group": "Pmma", "property": "orbital make-up of the electronic states", "method": {"name": "r²SCAN, with Löwdin's projections of the states", "program": "our DFT code", "known_error": "In our tests on 61 crystals, our DFT code and VASP agreed within 0.05 eV on a centre and 1 point on a share nine times in ten, but another choice of orbitals often changes a share by 10 to 60% of itself, and typically moves a centre by 0.1 eV, or by 0.3 for an early metal's d and 0.7 for a metal's p."}, "notes": ["Our DFT code projects the states on free atoms' orbitals, made orthogonal by Löwdin's method, and our own script averages over energy, so counts and shares are approximate.", "A shell's centre is the mean energy of the middle 80% of its filled states, over all its element's atoms, and its marks are the means around their 10% and 90% points. Its count includes its share of the bonds, so a formally empty shell has one too.", "Energies are from the Fermi level, and states are counted down to −17 eV. A shell may have gaps between its marks, so its centre is a mean and needn't be a level. Weight in a distant band can pull a mark far out, and the centre too.", "Densities of states are of both spins, and are converged to about 5%, except beside narrow peaks and in dips. Those at the Fermi level are averaged over about 0.1 eV, so beside a steep edge they take in its tail.", "The rest of the states lies in shells that aren't named, such as most elements' outer s, or in no orbital, as between the atoms. Most metals' empty p shells aren't projected on, so their neighbours' counts and shares take in part of that weight.", "These states are calculated without spin–orbit coupling, which would split In 5p.", "The remaining notes are on the crystal's structure and ground state.", "r²SCAN can give a metal moments that are too large, or that the real one lacks, and can choose the wrong order."], "caution": "The crystal's structure or ground state is in some doubt; see the notes after the results.", "structure": {"cell": {"a": 4.858, "b": 3.033, "c": 5.286}, "sites": [["Ti", "2e", 0.25, 0, 0.1449], ["In", "2f", 0.25, 0.5, 0.6656]], "relaxed_in": "r²SCAN", "starting_structure": "a guess, made by putting other elements into a known structure and scaling its cell"}, "values": {"filled_shells": {"Ti 3d": {"electrons_per_atom": 2.9, "centre_eV": -1.55, "lower_mark_eV": -3.9, "upper_mark_eV": -0.4}, "In 5s": {"electrons_per_atom": 1.1, "centre_eV": -6.51, "lower_mark_eV": -9.1, "upper_mark_eV": -3.1}, "In 5p": {"electrons_per_atom": 2.4, "centre_eV": -3.36, "lower_mark_eV": -7.3, "upper_mark_eV": -1.1}}, "states_at_the_fermi_level_per_eV_per_atom": 0.49, "mean_states_per_eV_per_atom_in_ranges_from_the_fermi_level": {"−1.5 to 0 eV": 0.69, "−0.3 to 0 eV": 0.49, "0 to 0.3 eV": 0.68, "0 to 1.5 eV": 1.05}, "shares_at_the_fermi_level_percent": {"Ti 3d": 76, "In 5p": 16, "In 5s": 3, "the rest": 4}, "states_at_the_fermi_level_per_eV_per_atom_of_its_element": {"Ti 3d": 0.75, "In 5s": 0.028, "In 5p": 0.16}}, "ground_state": {"method": "r²SCAN", "program": "our DFT code", "energy_above_hull_meV_per_atom": 42, "magnetic_order": "antiferromagnetic"}, "notes_on_the_results": {"notes": ["Within 1.5 eV of the Fermi level the density of states, per eV and atom and averaged over about 0.1 eV, is highest (1.88) at +1.40 eV. Within 1.5 eV of the Fermi level it is lowest (0.41) at −0.40 eV.", "The remaining notes are on the crystal's structure and ground state.", "The crystal's relaxation began in space group Cmcm with 4 atoms in the primitive cell, and didn't keep that symmetry.", "The crystal lies 42 meV per atom above another structure of this formula, one from the Materials Project in space group P4/mmm.", "Against the structure on which the magnetic orders were first compared, the lowest one's relaxation strains the crystal by up to 16.1% and shifts atoms by up to 0.54 Å."]}, "run_times": {"this_property": ["Our DFT code, r²SCAN single point with density of states (8 atoms, 294 k-points, 2,002-point k-mesh for the density of states, spin-polarised): 60 s on 16 vCPUs (AMD EPYC)."]}}